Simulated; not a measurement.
{"formula": "KMo3O9", "space_group": "C2/m", "property": "the gap in a hybrid whose exact exchange follows the crystal's screening at every distance", "method": {"name": "a range-separated dielectric-dependent hybrid, starting from the crystal as relaxed in r²SCAN", "program": "dft", "run_in": "DD-RSH-CAM with spin–orbit coupling", "in_general": "DD-RSH-CAM (Chen et al., 2018, Phys. Rev. Materials 2, 073803) has full exact exchange at short range, and at long range a share 1/ε∞, by r²SCAN. Elements beyond Ni bring spin–orbit coupling, except beside some lanthanides. Zero-point motion is omitted. On 37 semiconductors without O or Cu, at measured cells, its mean error was 0.16 eV, and plain HSE06's 0.22. Many oxides' gaps are 0.5 to 1 eV too wide. The DFT code gives the permittivity, the screening and the levels. Our own scripts fit the range, and find the band edges, taking levels between the k-mesh's points from a like hybrid of shorter range.", "caveats": ["Where a band edge is made of d levels whose shell isn't full, DD-RSH-CAM's gap can be far too wide: by 1 to 3 eV in the monoxides from MnO to NiO (Liu et al., 2020, J. Phys.: Condens. Matter 32, 015502). In our tests it is 0.7 eV too wide in TiO₂, whose shell is empty, and in LiCoO₂, whose cobalt has no moment, it is 6.5 eV where HSE06 gives 4.2."]}, "notes": ["The DFT code calculated the crystal as relaxed in r²SCAN, with no atom moved, and made its orbitals self-consistent in the dielectric-dependent hybrid DD-RSH-CAM. Here its share of exact exchange falls from 100% at short range to 14.0% at long range, and the rest is PBE's. The share is half way down when two electrons are 0.38 Å apart.", "Where a band edge is made of d levels whose shell isn't full, DD-RSH-CAM's gap can be far too wide: by 1 to 3 eV in the monoxides from MnO to NiO (Liu et al., 2020, J. Phys.: Condens. Matter 32, 015502). In our tests it is 0.7 eV too wide in TiO₂, whose shell is empty, and in LiCoO₂, whose cobalt has no moment, it is 6.5 eV where HSE06 gives 4.2."], "caution": "Some of these results are doubtful; see the notes after them.", "values": {"band_gap_by_DD-RSH-CAM_in_eV": 1.32, "excess_of_the_least_direct_gap_over_the_band_gap_by_DD-RSH-CAM_in_eV": 0.03, "electronic_permittivity_by_r²SCAN": 7.15, "inverse_range_of_the_screening_in_Å⁻¹": 1.27}, "structure": {"cell": {"a": 14.605, "b": 7.658, "c": 6.397, "beta": 92.57}, "sites": [["K", "4i", 0.1896, 0, 0.8379], ["Mo", "4i", 0.3765, 0, 0.3617], ["Mo", "8j", 0.0602, 0.2402, 0.2663], ["O", "4g", 0, 0.2408, 0], ["O", "4i", 0.0384, 0, 0.2955], ["O", "4i", 0.2755, 0, 0.4841], ["O", "4i", 0.3481, 0, 0.1012], ["O", "4i", 0.461, 0, 0.6951], ["O", "8j", 0.0829, 0.2632, 0.5865], ["O", "8j", 0.17, 0.2373, 0.1988]], "relaxed_in": "r²SCAN", "starting_structure": "a measured one from the Crystallography Open Database"}, "notes_on_the_results": {"notes": ["The share at long range is the inverse of the electronic permittivity, which by perturbation theory in r²SCAN is 7.15, the mean of the principal values 3.46, 5.94 and 12.06. One share is a rough description of screening that differs so much by direction.", "The inverse range, μ = 1.27 Å⁻¹, is fitted to the screening, as calculated at 1502 wavevectors in the random-phase approximation on r²SCAN's bands.", "Band gap in DD-RSH-CAM, with spin–orbit coupling: 1.32 eV, indirect, from the zone-boundary point k = (0.5, 0.5, 0) to a point near k = (0.25, 0.5, −0.3). The least direct gap is 1.35 eV, at the zone-boundary point k = (0.5, 0.5, 0). Without the coupling the band gap is 1.33 eV. The change that the coupling makes was found on a coarser k-mesh. Here k is in the reciprocal axes of the conventional cell."]}, "run_times": {"this_calculation": ["r²SCAN DFPT permittivity and Born charges with their ground state (26 atoms, 120 k-points, further k-points of its own for the field's response): 6.5 min on 16 vCPUs (AMD EPYC).", "RPA@r²SCAN dielectric matrix at one q-point with its ground state (26 atoms, 2 k-points, 1,491 empty bands, 150 eV screening cutoff): 46 s on 16 vCPUs (AMD EPYC).", "DD-RSH-CAM single point, 2 runs (26 atoms): 80 s (15 k-points) and 3.5 min (48 k-points) on 16 vCPUs.", "DD-RSH-CAM's screened stand-in single point with band energies, 2 runs (26 atoms): 1.8 min (15 k-points, bands at 7 k-points) and 6.7 min (48 k-points, bands at 4 k-points) on 16 vCPUs.", "r²SCAN+SOC single point with band energies (26 atoms, 32 k-points, with a search for the band edges over many further k-points): 19 s on 16 vCPUs (AMD EPYC).", "DD-RSH-CAM+SOC single point (26 atoms, 15 k-points): 9.2 min on 16 vCPUs (AMD EPYC).", "DD-RSH-CAM's screened stand-in+SOC single point with band energies (26 atoms, 15 k-points, bands at 4 k-points): 6.1 min on 32 vCPUs (AMD EPYC).", "Together these used 11 vCPU-hours."]}}